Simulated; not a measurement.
{"title": "On fluorinated β-Ga₂O₃(010), with 11.6 F per nm², Zn(acac)₂ hands one acac to one Ga atom, and leaves with one of the surface's halogen atoms", "sort": "barrier of a ligand exchange", "process": "A model of a step in thermal atomic layer etching. Materials and reagents are varied systematically, so this pair needn't be a known or workable etch.", "equation": "F* + Zn(acac)₂ → acac* + ZnF(acac)", "notation": "A star marks what is bound to the surface. Each gas is the one written molecule, though some would condense or form dimers, as those of Al and Ga do strongly. acac is acetylacetonate.", "surface": "fluorinated β-Ga₂O₃(010), with 11.6 F per nm². The reacting atom is one of the top Ga atoms, chosen for its bonds to F. It starts with 3 F and 2 O as neighbours, of which no F is terminal. Only paths that hand the ligand to that atom were searched.", "series": [{"series": "On fluorides and fluorinated surfaces, Zn(acac)₂ hands one acac to a metal atom, and leaves with one of the surface's halogen atoms", "what_changes": "the surface", "here": "fluorinated β-Ga₂O₃(010), with 11.6 F per nm²"}, {"series": "On fluorinated β-Ga₂O₃(010), with 11.6 F per nm², a reagent hands one acac to one Ga atom, and leaves with one of the surface's halogen atoms", "what_changes": "the reagent", "here": "Zn(acac)₂"}, {"series": "On fluorinated β-Ga₂O₃(010), with 11.6 F per nm², ZnL₂ hands one L to one Ga atom, and leaves with one of the surface's halogen atoms", "what_changes": "the ligand L", "here": "acac"}], "method": {"slab": "The slab was cut from the bulk crystal, with 6 planes, of which the lowest 2 are held. Some of the top layer's O were each exchanged for two F, at places that were sought with the learned potential PET-MAD and ranked in r²SCAN+rVV10. Its back has the same ending, which is held too. For this record DFT relaxed all but the 48 held atoms of the slab's 136 (Ga₄₈O₅₆F₃₂), in a periodic cell of 11.59 by 12.21 Å at 104° (1.37 nm²) that is 30 Å high.", "dft": "Plane-wave PAW DFT, with a cutoff of 570 eV (around which the plane waves fade out), the Γ point alone, Gaussian smearing of 0.02 eV and a dipole correction. Each gas is one molecule in a box, at the same cutoff. Structures were converged on r²SCAN+rVV10's own forces, to 0.03 eV/Å unless a doubt says otherwise, by our optimiser, in which a learned potential only chooses the next point. Each energy is then a single point with a search for lower electronic states, magnetic ones included. The values in HSE06-D3(BJ), rev-vdW-DF2, RPBE and ωB97M-V are such single points on r²SCAN+rVV10's structures, and not those methods' own minima or saddles. RPBE has no dispersion term, so can put a state that dispersion binds, as it does a large adsorbed molecule, far too high.", "search": "Paths were searched with the potential PET-MAD (PET-MAD-S 1.6, learned from r²SCAN without spin), with D3(BJ) added. From 64 choices of reacting atoms it relaxed 331 poses with the bonds half made, tried to climb from 66 of them to saddles, and drove the bonds from 30 other starts, and found 5 paths, repeats included. The choices were of these sorts: Zn goes to a terminal F that isn't bonded to that Ga atom; Zn goes to a bridging F of the same Ga atom; Zn goes to a bridging F that isn't bonded to that Ga atom. A path, or another reaction altogether, may exist. Where a path's products lie above its saddle, it was ranked mostly by their energy in the potential.", "warnings": "The optimiser's points go through the program's interface for dynamics, which can warn of a trajectory's energy whenever the search jumps to an unrelated structure. A real change of electronic state at a given structure shows against its single point, and is then listed as a doubt."}, "known_errors": ["This sort missed our check against the temperatures at which chlorosilanes begin to exchange Cl for F on fluoride powders, which tests only an order. Over 14 cases, the path's highest point over the free reagent in r²SCAN+rVV10 put 16 of 22 like pairs (73%) in the measured order, where the mark was 75% and chance gives 50%. No other reagent or sort of surface was tested. Si(CH₃)₄, which doesn't react, lay above SiCl₄ on 5 of the 5 fluorides that have both values, where the mark was 5 of 6. No single step's measured barrier was found.", "A search with twice the effort and another seed led DFT to a highest saddle or a product over 0.1 eV lower in 8 of 28 repeated cases (by up to 1.19 eV), and to another sort of outcome in 3. On bare oxides alone, it found a lower one in 4 of 7. A finer k-mesh changed 14 cases' energies by 0.003 eV on average (0.4% of their mean size), and by at most 0.01.", "Molecules and crystals passed our check of the changes between like cases, against measured or tabulated enthalpies, which include the vibrations that these energies lack. r²SCAN+rVV10's mean errors, with their shares of the enthalpies' mean size, were 0.17 eV (5%) for 19 sublimations of halides, 0.10 eV (9%) for 13 gaseous dimers and adducts, 0.31 eV (33%) for 9 gas reactions that each exchange two to four F for Cl (half of it from InF₃ alone) and 0.33 eV (35%) for 4 reactions that form gaseous acetylacetonates. In the first two groups its values mostly lie above the enthalpies. On r²SCAN+rVV10's structures the four shares were 4, 8, 50 and 52% in HSE06-D3(BJ); 11, 10, 39 and 46% in rev-vdW-DF2; 43, 42, 41 and 53% in RPBE; 4, 5, 35 and 24% in ωB97M-V.", "Energies are electronic ones, extrapolated to no smearing, with no zero-point, thermal or entropy terms and no spin–orbit coupling. They hold for this slab and coverage, and the slab's size wasn't varied for this case.", "No deeper bound state was searched for in this case."], "reacting_bonds": {"where_the_product's_search_began": "Zn goes to a terminal F that isn't bonded to that Ga atom", "bonds_to_form": ["O138–Ga125", "Zn137–F134"], "bonds_to_break": ["Zn137–O138", "Zn137–O144"], "bonds_free_to_break_or_stay": ["F134–Ga118"]}, "outcome": "No path for this step was found, so the barrier is unknown. The search ended thus: “The search hadn't ended after 540 DFT calculations.” The product is the lowest that a separate search with the potential found, relaxed by DFT.", "values": [{"quantity": "barrier", "definition": "No path was found.", "eV": null}, {"quantity": "adsorption energy", "definition": "The energy of the adsorbed complex less that of the reactants apart. It's negative where the gas binds. That state is a chemically bound adduct, with Zn137–F131 formed. Only places near the reacting sites were searched.", "eV": {"r²SCAN+rVV10": -2.46, "HSE06-D3(BJ)": -2.28, "rev-vdW-DF2": -1.87, "RPBE": -0.02, "ωB97M-V": -2.43}, "agreement": "The slab's 4 methods with dispersion agree on the sign, and span 0.59 eV, or 24% of r²SCAN+rVV10's value."}, {"quantity": "reaction energy", "definition": "The energy of the products apart less that of the reactants apart. It's negative where the step releases energy.", "eV": {"HSE06-D3(BJ)": -0.37, "rev-vdW-DF2": -0.27, "RPBE": 0.49, "ωB97M-V": -0.4}}, {"quantity": "reaction energy once the surface has settled", "definition": "The same equation's energy, with the surface after in the lowest form that a separate search found for the ligand on that atom. It was relaxed by DFT, at a cutoff of 570 eV throughout, and no path to it was calculated. This record's doubts don't cover that form.", "eV": {"r²SCAN+rVV10": -0.5, "rev-vdW-DF2": -0.46, "RPBE": 0.15, "HSE06-D3(BJ)": -0.54, "ωB97M-V": -0.54}, "agreement": "The slab's 4 methods with dispersion agree on the sign, and span 0.08 eV, or 16% of r²SCAN+rVV10's value. RPBE, without dispersion, has the opposite sign to r²SCAN+rVV10."}], "states": {"about": "All of these are r²SCAN+rVV10's, unless a key names another method. An atom's number is its place in the cell, and a bonded neighbour is any atom within about 1.3 times the sum of the covalent radii, which at a saddle can be a mere contact. Energies count from the surface before the step, with any arriving gas far away. Stiff vibrations are the harmonic ones above 1300 cm⁻¹, of the atoms around the reacting bonds alone. A slab's gap and edges are those of the whole thin slab at its k-points, surface states and underside included, so they aren't the material's own. Where a molecule has no bound empty level, its LUMO is a state of its box. The dipole is the whole cell's, and is positive where its positive end is on top.", "in_order": [{"state": "the surface before the step", "is": "a minimum", "lengths_Å": {"F134–Ga118": 1.74}, "bonded_neighbours_Å": {"Ga118": "F134 1.74, F122 1.99, O90 1.87, O116 1.87, O106 2.04", "Ga125": "O102 1.85, O116 1.87, F109 1.93, F131 1.94, F129 1.98", "F134": "Ga118 1.74"}, "bader_charges_e": {"Ga118": 2.07, "Ga125": 2.11, "F134": -0.72}, "gap_eV": {"r²SCAN+rVV10": 3.34, "HSE06-D3(BJ)": 4.58}, "band_edges_from_the_vacuum_eV": {"r²SCAN+rVV10": {"highest_filled": -8.92, "lowest_empty": -5.59}, "HSE06-D3(BJ)": {"highest_filled": -9.83, "lowest_empty": -5.24}}, "dipole_e_Å": 0.0}, {"state": "the arriving gas", "is": "a molecule of ZnC₁₀H₁₄O₄", "lengths_Å": {"Zn137–O138": 1.93, "Zn137–O144": 1.93}, "stiff_vibrations_per_cm": [1428, 1567], "bonded_neighbours_Å": {"Zn137": "O152 1.93, O138 1.93, O144 1.93, O158 1.93", "O138": "C139 1.27, Zn137 1.93", "O144": "C142 1.27, Zn137 1.93"}, "bader_charges_e": {"Zn137": 1.39, "O138": -1.23, "O144": -1.23}, "homo_lumo_gap_eV": {"r²SCAN+rVV10": 3.69, "HSE06-D3(BJ)": 4.59}}, {"state": "the adsorbed complex", "is": "a minimum off the path, the lowest that was found with the gas whole, which may lie at another site", "energy_eV": -2.46, "lengths_Å": {"Zn137–O138": 1.92, "Zn137–O144": 2.14, "O158–Ga127": 1.98, "O144–Ga125": 1.98}, "stiff_vibrations_per_cm": [1362, 1537], "bonded_neighbours_Å": {"Ga125": "O116 1.90, O102 1.92, O144 1.98, F109 1.91, F131 1.94, F129 2.11", "Ga127": "O114 1.90, O103 1.92, O158 1.98, F111 1.91, F131 1.95, F130 2.12", "Zn137": "O152 1.91, O138 1.92, O144 2.14, O158 2.15, F131 2.00", "O138": "C139 1.27, Zn137 1.92", "O144": "C142 1.31, Ga125 1.98, Zn137 2.14", "O158": "C156 1.30, Ga127 1.98, Zn137 2.15"}, "bader_charges_e": {"Ga125": 2.12, "Ga127": 2.12, "Zn137": 1.44, "O138": -1.22, "O144": -1.25, "O158": -1.25, "sum over the atoms from the gas": 0.25}, "gap_eV": {"r²SCAN+rVV10": 2.36, "HSE06-D3(BJ)": 3.21}, "dipole_e_Å": 1.4, "other_bonds_since_the_reactants": "Ga125–O144, Ga127–O158 and F131–Zn137 formed"}, {"state": "the surface after the step", "is": "a minimum", "lengths_Å": {"O138–Ga125": 1.87}, "stiff_vibrations_per_cm": [1365, 1518], "bonded_neighbours_Å": {"Ga118": "O144 1.83, O116 1.85, O90 1.89, O106 1.97, F122 2.04", "Ga125": "O138 1.87, O116 1.91, O102 1.92, F131 1.99, F109 2.01, F129 2.17", "O138": "C139 1.28, Ga125 1.87", "O144": "C142 1.30, Ga118 1.83"}, "bader_charges_e": {"Ga118": 2.04, "Ga125": 2.12, "O138": -1.25, "O144": -1.23}, "gap_eV": {"r²SCAN+rVV10": 2.21, "HSE06-D3(BJ)": 3.07}, "band_edges_from_the_vacuum_eV": {"r²SCAN+rVV10": {"highest_filled": -6.76, "lowest_empty": -4.56}, "HSE06-D3(BJ)": {"highest_filled": -7.27, "lowest_empty": -4.21}}, "dipole_e_Å": 0.74, "other_bonds_since_the_reactants": "Ga118–O144 formed"}, {"state": "the leaving gas", "is": "a molecule of ZnC₅H₇O₂F", "lengths_Å": {"Zn137–F134": 1.76}, "bonded_neighbours_Å": {"F134": "Zn137 1.76", "Zn137": "F134 1.76, O158 1.90, O152 1.90"}, "bader_charges_e": {"F134": -0.73, "Zn137": 1.37}, "homo_lumo_gap_eV": {"r²SCAN+rVV10": 3.91, "HSE06-D3(BJ)": 4.74}}]}, "structures": {"about": "Positions in Å of the reacting groups and the atoms that hold them, with the vacuum along +z. The minima and saddles are r²SCAN+rVV10's. The slab is periodic in its plane, so two bonded atoms may be printed a cell apart.", "the surface before the step": "O90 4.23 4.11 13.37; O102 4.33 -0.01 13.62; O106 1.62 3.91 13.53; F109 5.69 2.14 14.81; O116 2.88 2.11 14.84; Ga118 3.15 3.96 14.89; F122 2.78 5.91 14.88; Ga125 4.26 0.91 15.23; F129 5.79 0.00 16.08; F131 2.89 0.00 16.27; F134 3.91 4.09 16.45", "the surface after the step": "O90 4.18 4.12 13.46; O102 4.35 0.05 13.75; O106 1.58 3.94 13.50; F109 5.77 2.15 14.74; O116 2.82 2.11 14.78; Ga118 2.97 3.95 14.90; F122 2.85 5.98 14.86; Ga125 4.25 1.01 15.40; F129 5.98 -0.08 16.12; F131 2.80 -0.01 16.28; O138 4.38 2.05 16.95; C139 5.22 2.84 17.51; C140 6.58 2.35 17.84; C141 4.82 4.13 17.89; C142 3.59 4.72 17.59; C143 3.11 5.91 18.33; O144 2.77 4.27 16.69; H145 7.10 2.06 16.93; H146 6.51 1.44 18.45; H147 7.18 3.10 18.36; H148 5.48 4.69 18.55; H149 3.19 6.78 17.66; H150 3.69 6.11 19.23; H151 2.05 5.78 18.57"}, "run_times": ["search for a molecule's low forms with the learned potential OrbMol-v2, 2 runs (16 to 29 atoms): 131 to 490 s each on 8 vCPUs (AMD EPYC).", "search for the step's paths with the learned potential PET-MAD and D3(BJ), 2 runs (165 atoms): 4,714 to 8,176 s each on 16 vCPUs (Intel Xeon).", "r²SCAN+rVV10 relaxation, with the learned potential PET-MAD choosing the steps, 12 runs (136 to 165 atoms): 47 to 434 s each on 16 vCPUs (AMD EPYC, AMD EPYC 9755, Intel Xeon, Intel Xeon 6975P-C, Intel Xeon Platinum 8488C).", "r²SCAN+rVV10 single point, with a search for lower electronic states, 12 runs (136 to 165 atoms): 73 to 270 s each on 16 vCPUs (AMD EPYC, AMD EPYC 9755, Intel Xeon 6975P-C, Intel Xeon Platinum 8375C, Intel Xeon Platinum 8488C).", "r²SCAN+rVV10 relaxation of a molecule in the DFT code, with the learned potential PET-MAD choosing the steps (29 atoms): 57 s on 16 vCPUs (Intel Xeon).", "r²SCAN+rVV10 single point of a molecule in the DFT code, with a search for lower electronic states, 3 runs (16 to 29 atoms): 31 to 149 s each on 16 vCPUs (AMD EPYC, Intel Xeon).", "r²SCAN+rVV10 search for saddles and their ends in the DFT code, with the learned potential PET-MAD choosing the steps, 2 runs (165 atoms): 11,949 to 21,450 s each on 16 vCPUs (AMD EPYC, Intel Xeon 6975P-C).", "search for the lowest product with the learned potential PET-MAD and D3(BJ) (165 atoms): 827 s on 16 vCPUs (AMD EPYC).", "r²SCAN+rVV10 relaxation of a molecule in the DFT code, with the learned potential PET-MAD choosing the steps, 2 runs (16 atoms): 49 to 69 s each on 8 vCPUs (AMD EPYC 9755, Intel Xeon).", "r²SCAN+rVV10 single point of a molecule in the DFT code, with a search for lower electronic states, 2 runs (16 atoms): 60 to 78 s each on 8 vCPUs (AMD EPYC 9755).", "rev-vdW-DF2 single point of a molecule in the DFT code, with a search for lower electronic states, 3 runs (16 to 29 atoms): 24 to 41 s each on 16 vCPUs (AMD EPYC, Intel Xeon 6975P-C).", "RPBE single point of a molecule in the DFT code, with a search for lower electronic states, 3 runs (16 to 29 atoms): 15 to 17 s each on 16 vCPUs (AMD EPYC).", "HSE06-D3(BJ) single point of a molecule in the DFT code, with a search for lower electronic states, 2 runs (16 to 29 atoms): 12 s each on one H100.", "ωB97M-V single point of a molecule in the DFT code, with a search for lower electronic states, 2 runs (16 to 29 atoms): 17 to 21 s each on one H100.", "rev-vdW-DF2 single point of a molecule in the DFT code, with a search for lower electronic states (16 atoms): 31 s on 8 vCPUs (AMD EPYC).", "RPBE single point of a molecule in the DFT code, with a search for lower electronic states (16 atoms): 22 s on 8 vCPUs (AMD EPYC).", "rev-vdW-DF2 single point, with a search for lower electronic states, 5 runs (136 to 165 atoms): 44 to 198 s each on 16 vCPUs (AMD EPYC, AMD EPYC 9755, Intel Xeon Platinum 8375C).", "RPBE single point, with a search for lower electronic states, 5 runs (136 to 165 atoms): 32 to 133 s each on 16 vCPUs (AMD EPYC, AMD EPYC 9755, Intel Xeon Platinum 8488C).", "HSE06-D3(BJ) single point, with a search for lower electronic states, 2 runs (136 to 149 atoms): 14 to 18 s each on one H200.", "ωB97M-V single point, with a search for lower electronic states, 2 runs (136 to 149 atoms): 40 to 46 s each on one H200.", "HSE06-D3(BJ) single point, with a search for lower electronic states, 3 runs (149 to 165 atoms): 19 to 20 s each on one H100.", "ωB97M-V single point, with a search for lower electronic states, 3 runs (149 to 165 atoms): 43 to 50 s each on one H100.", "r²SCAN+rVV10 force constants by finite differences in the DFT code, 5 runs (29 to 165 atoms): 313 to 2,712 s each on 16 vCPUs (AMD EPYC, AMD EPYC 9755, Intel Xeon Platinum 8488C).", "r²SCAN+rVV10 force constants by finite differences in the DFT code (16 atoms): 154 s on 8 vCPUs (AMD EPYC).", "search for low forms with the learned potential PET-MAD and D3(BJ) (149 atoms): 1,573 s on 16 vCPUs (AMD EPYC).", "r²SCAN+rVV10 relaxation of a molecule in the DFT code, with the learned potential OrbMol-v2 choosing the steps, 2 runs (16 to 29 atoms): 26 to 203 s each on 16 vCPUs (AMD EPYC).", "HSE06-D3(BJ) single point of a molecule in the DFT code, with a search for lower electronic states, 2 runs (16 to 29 atoms): 13 to 16 s each on one H200.", "ωB97M-V single point of a molecule in the DFT code, with a search for lower electronic states, 2 runs (16 to 29 atoms): 20 to 28 s each on one H200."]}